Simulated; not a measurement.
{"formula": "Ba2CaPd3O6", "space_group": "Fmmm", "property": "lattice thermal conductivity", "of": {"temperature_K": 600}, "method": {"name": "the phonons' Boltzmann equation with three-phonon, four-phonon and isotope scattering, and wave-like tunnelling between branches, on forces from r²SCAN", "program": "The DFT code, phono3py 4.13 and FourPhonon 1.3, with our own scripts for the force constants", "known_error": "In our tests near 300 K, some in PBEsol, crystals that were too anharmonic for this method or had imaginary modes came out at 0.3 to 4 times the measured value."}, "notes": ["An element's sites are numbered in the order in which the structure lists them.", "Wavevectors q are in the reciprocal axes of the conventional cell.", "The remaining notes are on the crystal's structure and ground state.", "In our tests on compounds of Rh, Ir, Pd, Pt or Au with oxygen or a halogen, the gap in r²SCAN was typically 30 to 50% narrower than HSE06's, which may itself be too wide."], "caution": "Some of these results are doubtful; see the notes after them.", "structure": {"cell": {"a": 8.768, "b": 11.472, "c": 15.015}, "sites": [["Ba", "8f", 0.25, 0.25, 0.25], ["Ba", "8h", 0, 0.2319, 0], ["Ca", "8i", 0, 0, 0.3291], ["Pd", "8g", 0.3257, 0, 0], ["Pd", "16n", 0.1584, 0, 0.1516], ["O", "16m", 0, 0.1175, 0.1947], ["O", "32p", 0.1875, 0.1171, 0.3986]], "relaxed_in": "r²SCAN", "starting_structure": "a measured one from the Crystallography Open Database"}, "values": {"conductivity_W_per_m_K": null}, "ground_state": {"method": "r²SCAN", "program": "dft", "energy_above_hull_meV_per_atom": 0, "magnetic_order": "none"}, "notes_on_the_results": {"notes": ["The conductivity isn't settled, since at 600 K the calculated widths of its phonons are on average 11.0% of their frequencies, and we trust this perturbation theory only up to 8%. The fitted force constants give no imaginary phonon.", "The solution itself came to 0.87 W/(m K), as a mean over directions. That and the figures below may be far off, and count as no values. In our tests, crystals that were too anharmonic mostly came out at 0.4 to 0.9 times their measured conductivities, but CuI at 4 times. The force constants were fitted to the forces in 58 randomly displaced supercells, with Born charges found by perturbation theory with r²SCAN.", "By direction, the solution came to 1.22 W/(m K) along a, 0.49 along b and 0.91 along c.", "The heat capacity is 2.50 MJ/(m³ K). In displacements as large as classical thermal motion's, the cubic forces are 24% of the harmonic ones. The strongest bonds set that figure, which says little of a loosely held atom. Over all the modes, most of which carry little heat, the phonons' widths are on average 11.0% of their frequencies. Four-phonon collisions make 18% of the scattering of those that carry the heat.", "Half of the heat is carried by phonons below 157 cm⁻¹, and nine tenths below 274, in a spectrum that reaches 596. Half is carried by free paths of over 2.0 nm, in modes that hold 3.0% of the heat capacity. Half is carried by phonons that are faster than 1.9 km/s, and half by those that live longer than 1.3 ps. These medians follow whichever modes still carry the heat, so more scattering can raise them. Those figures are of the mean over directions. In the worst one, half of the heat is carried by modes that hold 0.33% of the heat capacity, and the carriers' velocities have a median component that way of 1.5 km/s, and their lifetimes a median of 1.1 ps. In the best, those are 1.9%, 1.6 km/s and 1.4 ps.", "By frequency, in steps of 100 cm⁻¹ from zero, the shares of the heat are 29, 50, 12, 2, 2 and 5%. By branch, counted from the lowest at each wavevector, the first 6 carry 5, 11, 3, 2, 2 and 1%, and the other 66 together 77%.", "These are the 8 modes with the largest shares of the heat on this mesh of 300 wavevectors, each with its number of equivalent wavevectors, its frequency, speed and lifetime, and their joint share: branch 2 at q = (1/5, 1/5, 0), ×4, 24 cm⁻¹, 2.7 km/s, 12 ps, 4.4%; branch 25 at q = (1/5, 1/5, 1/3), ×8, 181 cm⁻¹, 3.6 km/s, 1.7 ps, 1.6%; branch 25 at q = (1/5, 4/5, 1/3), ×8, 180 cm⁻¹, 3.5 km/s, 1.6 ps, 1.3%; branch 25 at q = (1/5, 2/5, 1/3), ×8, 180 cm⁻¹, 3.6 km/s, 1.4 ps, 1.3%; branch 25 at q = (1/5, 3/5, 1/3), ×8, 180 cm⁻¹, 3.5 km/s, 1.4 ps, 1.2%; branch 25 at q = (2/5, 2/5, 1/3), ×8, 156 cm⁻¹, 3.3 km/s, 1.4 ps, 1.0%; branch 25 at q = (2/5, 1/5, 1/3), ×8, 157 cm⁻¹, 3.2 km/s, 1.4 ps, 1.0%; branch 25 at q = (2/5, 3/5, 1/3), ×8, 157 cm⁻¹, 3.2 km/s, 1.3 ps, 1.0%. The modes nearest Γ also stand for the longer waves that the mesh misses, so their shares, and those of the lowest frequencies, depend on the mesh. The four-phonon rates are sampled at random, so the lifetime and share of a mode that is scattered mostly that way can be far off.", "It would be 17% higher without four-phonon scattering, 1% higher with one isotope of each element, and 2% lower by relaxation times, which treat every collision as resisting the flow. Tunnelling between modes gives 45% of it, or 0.39 W/(m K), which is left out of the shares of the heat above. Our own correction for the longest sound waves, which phono3py's mesh samples poorly, gives 2% of the conductivity. In grains of 100 nm, whose walls scatter every phonon, it is 0.86 W/(m K), or 99% as much. Of the heat in those grains, tunnelling aside, half is carried below 158 cm⁻¹ and nine tenths below 276, and the lowest three branches carry 17%. With the bulk crystal's tunnelling, the conductivity within such a grain is 1.20 W/(m K) along a, 0.47 along b and 0.90 along c. Tunnelling isn't calculated again for the mean values without four-phonon scattering, with one isotope of each element and in grains, but is held at 0.39 W/(m K).", "By the fitted force constants, the lowest optical mode at Γ is 20 cm⁻¹, moving the atoms mostly along a, with 82% of its kinetic energy on Ba (80% on Ba2) and 11% on Pd; and the lowest mode of the waves that double the cell, at the zone-boundary point q = (0, 1, 0), is 2 cm⁻¹, moving the atoms mostly along a, with 99% of its kinetic energy on Ba (98% on Ba2). Under 40 cm⁻¹ the fit can be off by tens of cm⁻¹, and can hide a weak instability.", "At 600 K its phonons are strongly damped. Heat then also shifts their frequencies, which is left out, and can change the value by a third or more.", "A separate calculation of its harmonic spectrum, by frozen waves, found no imaginary mode at its own wavevectors."]}, "run_times": {"this_property": ["Drawing of randomly displaced supercells: 3 s on 4 vCPUs (AMD EPYC).", "r²SCAN single point, 62 runs: from 13 s (72 atoms, 4 k-points) to 75 s (120 atoms, 12 k-points) on 16 vCPUs (AMD EPYC), summing to 35 min.", "r²SCAN DFPT permittivity and Born charges with their ground state (24 atoms, 45 k-points, further k-points of its own for the field's response): 39 s on 16 vCPUs (AMD EPYC).", "phono3py and FourPhonon, phonon Boltzmann transport with three-phonon scattering and randomly sampled four-phonon processes, after a fit of force constants to given forces (24 atoms, 300 three-phonon q-points): 4.3 min on 16 vCPUs (Intel Xeon).", "Together these used 11 vCPU-hours."]}}